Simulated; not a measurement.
{"formula": "CaCd2NpO6", "space_group": "R3", "property": "relaxed structure and formation energy", "method": {"name": "r²SCAN+U (U = 1 eV on Np)", "program": "dft", "known_error": "On 18 oxides and halides of Np and Pu in our tests, each left out of the fit of its elements' energies, it missed measured formation enthalpies by 0.04 eV per atom on average, but, partly against estimated enthalpies, it put some halides 0.05 to 0.27 too low."}, "notes": ["A learned potential took the relaxation's first steps, and DFT finished it. No distortion of lower symmetry was looked for, except any that an order of spins or orbitals brings, so the crystal may be unstable against one.", "The values with spin–orbit coupling rest on a further run, with no atom moved and the spins started along c. All the others leave it out.", "The hull is built from a list of measured and predicted phases of these elements, in the same method. Most of those were relaxed by a learned potential and then loosely by DFT, which in a few left the potential's cell as it was.", "The energies of the metals with a U, and of O₂, F₂ and Cl₂, each have a shift that is fitted to measured formation enthalpies.", "A label such as Cd1 counts that element's sites, in the structure's order.", "The formation energy is relative to fcc Ca, hcp Cd, Np's fitted energy and O₂'s fitted energy.", "Our list of phases has no other structure of this formula, so none was compared.", "The moments on neptunium are the spins alone, without the orbital moment, which opposes the spin and is usually as large or larger. The real moments on neptunium, and their order, may be quite different, or they may vanish.", "Neptunium has no stable isotope, so this crystal is radioactive.", "The formation energy isn't corrected for spin–orbit coupling.", "In our tests on NpO₂ and PuO₂, the gap in r²SCAN+U was 0.9 to 1.4 eV too narrow (against the measured gaps in McCleskey et al., J. Appl. Phys. 113, 013515, 2013).", "With spin–orbit coupling a gap in r²SCAN+U is usually too narrow, so it needn't be nearer the real one than the gap without.", "r²SCAN+U can choose the wrong magnetic order, or give one to a crystal that really has none."], "caution": "Some of these results are doubtful; see the notes after them.", "values": {"formation_energy_eV_per_atom": -2.414, "energy_above_hull_meV_per_atom": 34, "band_gap_eV": 2.77, "gap_is_direct": false, "least_direct_gap_eV": 2.92, "density_g_per_cm3": 7.02, "volume_Å3_per_atom": 14.14, "magnetic_order": "ferromagnetic", "kind_of_order_is_decided_in_this_method": false, "net_moment_μB_per_formula_unit": 1.0, "band_gap_with_spin_orbit_eV": 2.53, "dimensions_of_bonding": 3, "is_polar": true, "nearest_neighbours_Å": {"Np–O": 2.07, "Cd–O": 2.22, "Ca–O": 2.29}, "neighbours": {"Ca": "6 O (3 at 2.29 and 3 at 2.39 Å) [CaO₆ octahedron, angles 83 to 98°]", "Cd1": "6 O (3 at 2.22 and 3 at 2.50 Å) [CdO₆ octahedron, uneven bonds, angles 75 to 111°]", "Cd2": "6 O (3 at 2.22 and 3 at 2.52 Å) [CdO₆ octahedron, uneven bonds, angles 67 to 110°]", "Np": "6 O (3 at 2.07 and 3 at 2.09 Å) [NpO₆ octahedron, angles 85 to 95°]", "O1": "1 Np at 2.07 Å, 2 Cd at 2.22 and 2.52 Å and 1 Ca at 2.29 Å", "O2": "1 Np at 2.09 Å, 2 Cd at 2.22 and 2.50 Å and 1 Ca at 2.39 Å"}, "shortest_distances_of_other_pairs_Å": {"Cd–Np": 3.24, "Ca–Cd": 3.24}, "lowest_mixture_of_other_formulas": [{"formula": "CaNpO4", "space_group": "P2_1/c", "share_of_atoms": 0.6, "formation_energy_eV_per_atom": -3.193, "structure_is_from": "Alexandria"}, {"formula": "CdO", "space_group": "Fm-3m", "share_of_atoms": 0.4, "formation_energy_eV_per_atom": -1.331, "structure_is_from": "the Materials Project"}], "energy_above_that_mixture_meV_per_atom": 34}, "structure": {"cell": {"a": 5.696, "c": 15.1}, "sites": [["Ca", "3a", 0, 0, 0], ["Cd", "3a", 0, 0, 0.2145], ["Cd", "3a", 0, 0, 0.7217], ["Np", "3a", 0, 0, 0.5072], ["O", "9b", 0.0137, 0.7233, 0.5932], ["O", "9b", 0.0397, 0.339, 0.1016]], "relaxed_in": "r²SCAN+U (U = 1 eV on Np)", "before_relaxation": {"source": "a calculated one from the Alexandria database", "space_group": "R3", "cell": {"a": 5.751, "c": 15.326}, "sites": [["Ca", "3a", 0, 0, 0], ["Cd", "3a", 0, 0, 0.2142], ["Cd", "3a", 0, 0, 0.7214], ["Np", "3a", 0, 0, 0.5073], ["O", "9b", 0.0164, 0.7247, 0.5923], ["O", "9b", 0.0423, 0.3415, 0.1014]]}}, "notes_on_the_results": {"notes": ["The lowest orders that were compared lie within 1 meV per magnetic atom of each other, so in this method the crystal would order only below about 10 K, if at all, unless other pairs of spins couple more strongly.", "Through its 6 O, Ca shares a face with 1 Cd, edges with 3 Cd, and corners with 3 Cd and 6 Np. Through its 6 O, Cd1 shares a face with 1 Ca, edges with 3 Np, and corners with 3 Ca and 6 Cd (Cd–O–Cd 119 to 125°). Through its 6 O, Cd2 shares a face with 1 Np, edges with 3 Ca, and corners with 6 Cd (Cd–O–Cd 119 to 125°) and 3 Np. Through its 6 O, Np shares a face with 1 Cd, edges with 3 Cd, and corners with 6 Ca and 3 Cd.", "The magnetic order is undecided, since the lowest states are too close to rank with confidence.", "Occupations of the f shells' natural orbitals, out of 1 for each spin, with U = 1 eV on Np: Np, majority 1.00, 0.37 × 2, 0.36, 0.14 × 2, 0.12 and minority 0.26 × 3, 0.13 × 2, 0.12, 0.00. These 5f orbitals are found without spin–orbit coupling, which would mix them, so the real states are combinations of them.", "The electrons with a U may settle in several states, and this is the lowest that a search found in this cell.", "The band gap runs from the top of the valence bands at the zone-boundary point k = (0.5, 0, 0.5) in the minority spin to the bottom of the conduction bands at a point near k = (0, 0, 0.89) in the other. The least direct gap within one spin lies at a point near k = (0.08, 0.09, 0.56). Here k is in the reciprocal axes of the conventional cell."]}, "run_times": {"relaxation_and_ground_state": ["The learned potential PET-OMat, first guess at the structure, which DFT may not use (10 atoms): 8 s on 4 vCPUs (AMD EPYC).", "r²SCAN+U single point, 7 runs: from 9 s (10 atoms, 50 k-points, light settings) to 44 s (10 atoms, 4×4×4 k-mesh, spin-polarised) on 4 vCPUs (Intel Xeon), summing to 3.5 min.", "r²SCAN+U single point, 6 runs (spin-polarised): from 18 s (20 atoms, 32 k-points, light settings) to 92 s (20 atoms, 196 k-points) on 16 vCPUs (Intel Xeon), summing to 3.8 min.", "r²SCAN+U search for the lowest filling of the orbitals, 2 runs (10 atoms, 16 k-points, spin-polarised, light settings): 14 s to 1.8 min each on 4 vCPUs (Intel Xeon).", "r²SCAN+U relaxation (10 atoms, 4×4×4 k-mesh, spin-polarised, 6 steps): 2.6 min on 4 vCPUs (Intel Xeon).", "r²SCAN+U single point with band energies, 3 runs (10 atoms, 392 k-points, spin-polarised): from 39 s (bands at 59 k-points) to 51 s (bands at 91 k-points) on 16 vCPUs (Intel Xeon), summing to 2.2 min.", "r²SCAN+U single point with band energies (10 atoms, 50 k-points, bands at 16 k-points, spin-polarised): 49 s on 4 vCPUs (Intel Xeon).", "r²SCAN+U+SOC single point with band energies, 2 runs (10 atoms, 50 k-points): 61 s (bands at 16 k-points) and 3.1 min (with a search for the band edges over many further k-points) on 16 vCPUs (Intel Xeon).", "Together these used 3.3 vCPU-hours."]}}